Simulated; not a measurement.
{"formula": "Hg2CdSeS2", "space_group": "Cmc2_1", "property": "piezoelectric response", "method": {"name": "r²SCAN+rVV10, from the Berry phases and stresses of strained cells, the Born charges and the vibrations at Γ, at 0 K, with the response to a field in r²SCAN", "program": "dft", "known_error": "In our tests of r²SCAN on three crystals like wurtzite, d₃₃ was 2 to 20% from the measured one, and a soft crystal's coefficients, or those whose electrons' and atoms' parts largely cancel, can be much further off."}, "notes": ["The coefficients are the independent ones of one domain, in Voigt's notation, with x along a and y in the plane of a and b. e is for a held strain, and d for a free crystal. Both change sign in the inverted crystal.", "The values leave out spin–orbit coupling."], "caution": "Some of these results are doubtful; see the notes after them.", "structure": {"cell": {"a": 12.642, "b": 7.3, "c": 6.891}, "sites": [["Hg", "8b", 0.1714, 0.1621, 0], ["Cd", "4a", 0, 0.3235, 0.4831], ["Se", "4a", 0, 0.3321, 0.8667], ["S", "8b", 0.1674, 0.1657, 0.371]], "relaxed_in": "r²SCAN+rVV10", "starting_structure": "a calculated one from the Alexandria database"}, "values": {"largest_longitudinal_e_C_per_m2": null, "largest_longitudinal_d_pC_per_N": null, "largest_shear_d_pC_per_N": null, "size_of_hydrostatic_d_pC_per_N": null, "largest_longitudinal_g_mV_m_per_N": null, "largest_thickness_coupling_k2_percent": null, "largest_shear_thickness_coupling_k2_percent": null, "largest_clamped_film_e31f_C_per_m2": null, "largest_harvesting_figure_GPa": null, "e_C_per_m2": null, "d_pC_per_N": null}, "ground_state": {"method": "r²SCAN+rVV10", "program": "dft", "energy_above_hull_meV_per_atom": 43, "magnetic_order": "none"}, "notes_on_the_results": {"notes": ["The numbers that follow are only as calculated, and are too unsure to count as results. In r²SCAN+rVV10 the least direct gap is only 0.25 eV, under our limit of 0.3 eV, below which the response to a field may not be converged.", "Piezoelectric stress coefficients, with x along a and y in the plane of a and b: e₁₅ = −0.23, e₂₄ = −0.26, e₃₁ = −0.40, e₃₂ = −0.44 and e₃₃ = 0.61 C/m². Strain coefficients, for a free crystal, as calculated but too unsure to count: d₁₅ = −20.0, d₂₄ = −22.7, d₃₁ = −7.9, d₃₂ = −10.1 and d₃₃ = 16.1 pC/N.", "Elastic constants, with the atoms free and no field: C₁₁ = 77.4, C₁₂ = 51.8, C₁₃ = 45.8, C₂₂ = 76.7, C₂₃ = 46.3, C₃₃ = 89.4, C₄₄ = 11.6, C₅₅ = 11.7 and C₆₆ = 12.6 GPa.", "The longitudinal e is largest in size along c, at +0.61 C/m². Of that, −0.92 comes from the electrons with the atoms held, and +1.53 from the atoms' shifts, to which the vibration at 159 cm⁻¹ (64% Se and 22% Cd, by kinetic energy) gives +0.80.", "A plate's most nearly longitudinal thickness vibration has a coupling k² of up to 2.7%, with the plate's normal along c. Along it, the static permittivity with the cell held is 16.7, and the stiffness against stretching is 89 GPa. A shear thickness vibration's k² is up to 7.6%, with the normal along (x, y, z) = (0.00, 0.53, 0.85). Its motion is along (x, y, z) = (0.00, 0.90, −0.44), with an e of 0.44 C/m² in size and a stiffness at zero field of 16.5 GPa. The static permittivity along that normal is 16.4.", "In a film that its substrate holds in the plane, the transverse coefficient e₃₁,f, which is the charge on its faces for a stretch in the plane, is up to 0.76 C/m² in size, with the film's normal along c. With that normal, e₃₁,f is −0.76 C/m² for a stretch along (x, y, z) = (0.00, 1.00, 0.00), against −0.71 for one across that. Of the −0.76, +0.91 comes from the electrons with the atoms held, and −1.67 from the atoms' shifts. The harvesting figure e₃₁,f²/ε is up to 3.8 GPa, with the normal along c, where the film's relative permittivity is 17.1.", "In size, the largest longitudinal d is 16.1 pC/N, along c. The largest voltage coefficient g of a plate with electrodes on its faces, which is d over the free crystal's permittivity, both along its normal, is 97.5 mV m/N, along c. The largest shear coefficient of any cut is 25.3 pC/N in size, with the field along (x, y, z) = (0.00, 0.51, 0.86), and the shear in a plane that contains the field. The hydrostatic coefficient, which is the polarisation that an equal pressure on all sides gives, is 1.9 pC/N in size. For a field along the polar axis, in whichever sense gives the larger result, the least of the three principal strain coefficients is −10.1 pC/N.", "The remaining notes are on the crystal's structure and ground state.", "In r²SCAN+rVV10, a gap as narrow as this crystal's is often half the real one, or less."]}, "run_times": {"this_property": ["r²SCAN+rVV10 finite-difference Γ-point phonons with their ground state (12 atoms, 120 k-points): 4.2 min on 16 vCPUs (AMD EPYC).", "r²SCAN DFPT permittivity and Born charges with their ground state (12 atoms, 120 k-points, further k-points of its own for the field's response): 14 min on 4 vCPUs (Intel Xeon 6975P-C).", "r²SCAN+rVV10 single point with Berry-phase polarisation, 7 runs (12 atoms, 7×7×7 k-mesh): 95 s to 3.5 min each on 16 vCPUs (AMD EPYC), summing to 17 min.", "Together these used 6.5 vCPU-hours."]}}